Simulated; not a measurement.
{"formula": "CrFeSi", "space_group": "Cmmm", "property": "magnetocrystalline anisotropy and orbital moments", "method": {"name": "r²SCAN with spin–orbit coupling, in the projected form, by second variation, summed by tetrahedra", "program": "dft", "known_error": "On 20 ferromagnetic metals in our tests, given their measured structures and orders, it had the measured easy direction for 16 and the anisotropy constant within a factor of two for 10, but another order can reverse its sign. r²SCAN has no unique form for spins that can tilt. On 60 random magnets with small cells, in the DFT code but with smearing, older PAW data and coarser k-meshes, the spin–orbit part in its multicollinear form, which we trust less, differed from the projected form's by a median of 21%, and had the other sign for 6. In the projected form, second variation came within 10% of self-consistent runs for 56 of the 58 of those that had both."}, "notes": ["The anisotropy is for 0 K, and includes the dipolar energy. We haven't tested the orbital moments against measurements.", "The remaining notes are on the crystal's structure and ground state.", "r²SCAN puts the magnetic metals Cr, Fe and Co too low in energy beside many of their compounds, so one that has been made can seem unstable, most of all where that element is among its competing phases.", "r²SCAN can give a metal moments that are too large, or that the real one lacks, and can choose the wrong order."], "structure": {"cell": {"a": 3.822, "b": 12.009, "c": 2.88}, "sites": [["Cr", "2a", 0, 0, 0], ["Cr", "2c", 0.5, 0, 0.5], ["Fe", "4i", 0, 0.3294, 0], ["Si", "4j", 0, 0.169, 0.5]], "relaxed_in": "r²SCAN", "starting_structure": "a calculated one from the Alexandria database"}, "values": {"anisotropy_constant_MJ_per_m3": 0.68, "anisotropy_energy_meV_per_magnetic_atom": 0.071, "easy_axis": "c", "hard_axis": "b", "direction_is_clear_of_the_k_point_error": true, "orbital_moments_μB": {"spins along c": {"Cr1": 0.005, "Cr2": -0.011, "Fe": 0.02}, "spins along a": {"Cr1": 0.004, "Cr2": 0.006, "Fe": 0.012}}}, "ground_state": {"method": "r²SCAN", "program": "dft", "energy_above_hull_meV_per_atom": 106, "magnetic_order": "antiferromagnetic"}, "notes_on_the_results": {"notes": ["In the calculated order, spins are opposed in all of the Cr1–Cr2 pairs at 2.39 Å and in none of the Cr2–Fe pairs at 2.50 Å. An element's sites are numbered as they come in the structure. The real crystal's pattern can be another.", "Spin–orbit coupling is added to the collinear state by second variation. In r²SCAN the spin moments within atomic spheres are Cr1 ±1.90, Cr2 ±1.55, Fe ±0.93 μB. The magnetic atoms are taken to be those of Cr1, Cr2 and Fe.", "The easiest direction is c. Spins along a cost 0.071 meV per magnetic atom more, and along b, the hardest, 0.082. The barrier between the first two is K = 0.68 MJ/m³, to within about 0.02 from the k-points and how they are summed.", "In meV per magnetic atom, the energy along a less that along c is made of +0.048 from spin–orbit coupling in second variation with smearing, −0.003 from removing the smearing and +0.025 from the dipolar fields between the atoms (without a sample's shape). Half the change in each element's spin–orbit energy is Cr +0.010, Fe +0.037, Si +0.000. That splits what two elements cause together equally between them, and would add up to the first part if second order were exact.", "Orbital moments are means over a site's atoms, projected on orthogonalised (Löwdin) atomic orbitals, in second variation, and positive where parallel to the atom's spin.", "The dipolar part is summed over the spin density of the run without spin–orbit coupling. It leaves out each atom's field on itself, taking an atom to be all the points that lie nearest to it.", "In its projected form, r²SCAN sees the spin density only along the direction that is being tested, so a tilt of the spins away from that direction has no exchange field.", "The finest k-mesh has 3,072 points. The directions' energies are summed on it by tetrahedra, which have no smearing but converge more slowly with the k-mesh. The density, the spin and orbital moments and the elements' shares have a Gaussian smearing of 0.1 eV. The PAW data and the cutoff, of 561 eV, are the defaults of the DFT code."]}, "run_times": {"this_property": ["r²SCAN single point (12 atoms, 384 k-points, spin-polarised): 30 s on 4 vCPUs (Intel Xeon).", "NumPy and SciPy, dipolar sum over the spin density: 5 s on 4 vCPUs (Intel Xeon).", "r²SCAN single point with force-theorem magnetic anisotropy, continued from the converged state (12 atoms, 384 k-points, 3,072-point k-mesh for the non-self-consistent bands, spin-polarised): 6.4 min on 4 vCPUs (Intel Xeon).", "Together these used 28 vCPU-minutes."]}}